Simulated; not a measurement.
{"formula": "Y2PtS", "space_group": "R-3m", "property": "optical response and colour of a metal", "method": {"name": "r²SCAN", "program": "dft", "known_error": "In our tests on 21 metals, its reflectance near 633 nm missed the measured one by 4 percentage points in the median, but by 19 to 28 in copper, TiN and AuAl₂, and in an earlier test by 38 in VN."}, "notes": ["The spectrum is that of independent particles, without local fields or spin–orbit coupling. The free electrons' damping isn't calculated, but taken as 0.1 eV. The transitions between bands are smeared by 0.1 eV, and their lifetimes, which would smooth peaks and dips, are left out.", "A reflectance is a flat surface's at normal incidence, and the colour is that of its mirror reflection in daylight. They and ε are means over polarisations. The film is free-standing and has that mean ε, and the sunlight is AM1.5G. The sphere is far smaller than the wavelength, and a value for a range is a mean over photon energy. The dip is the lowest clear local minimum from 390 to 750 nm, and its place is only rough.", "The lowest plasmon is taken as the first energy at which ε₁ rises through zero with an ε₂ under 2, or under 5 if that zero is sharp. The strongest peak of energy loss can lie far higher. Over 8 eV ε₁ often grazes zero, so the plasmon can be many eV wide, and another zero could have counted. Its energy hasn't been tested against measurement."], "values": {"unscreened_plasma_energy_of_free_electrons_eV": 3.84, "least_unscreened_plasma_energy_over_polarisations_eV": 3.7, "polarisation_of_plasmon_and_onset": "none, as they are those of the mean ε", "lowest_plasmon_eV": 12.54, "interband_onset_eV": null, "reflectance_percent": {"450 nm": 29, "550 nm": 26, "633 nm": 36, "650 nm": 37}, "permittivity_at_633_nm": {"ε1": -0.18, "ε2": 6.7}, "dip_in_reflectance": {"wavelength_nm": 400, "reflectance_percent": 24}, "interband_ε2": {"0.5 eV": 35, "0.75 eV": 25, "1 eV": 15, "1.25 eV": 11, "1.5 eV": 9.6, "2 eV": 6.1, "3 eV": 4.6, "5 eV": 9.7}, "plasmonic_quality_−ε1/ε2_at_633_nm": 0.03, "colour_CIELAB": {"L*": 59, "a*": 10, "b*": 0, "C*": 10}, "sunlight_absorbed_by_an_opaque_piece_percent": 55, "daylight_through_a_10_nm_film_percent": 58, "width_of_hyperbolic_range_eV": 0.0, "absorption_of_a_small_sphere_in_water_um2_per_um3": {"400 to 700 nm": 21, "700 to 1350 nm": 13}, "mean_interband_ε2_from_800_to_2500_nm": 18}, "structure": {"cell": {"a": 3.922, "c": 20.757}, "sites": [["Y", "6c", 0, 0, 0.2518], ["Pt", "3a", 0, 0, 0], ["S", "3b", 0, 0, 0.5]], "relaxed_in": "r²SCAN", "starting_structure": "a calculated one from the Alexandria database"}, "ground_state": {"method": "r²SCAN", "program": "dft", "energy_above_hull_meV_per_atom": 83, "magnetic_order": "none"}, "notes_on_the_results": {"notes": ["The free electrons' plasma energy is 3.84 eV (3.9 across c and 3.7 along c). The mean ε₁ first rises through zero at 1.99 eV, but with an ε₂ of 6.4 that is too damped to count as a plasmon. The lowest zero that is sharp, or has little loss, is the plasmon at 12.54 eV. By axis, the lowest plasmons are: none under 8 eV (a zero at 2.01 eV is too damped) across c and 5.44 eV (a zero at 1.86 eV is too damped) along c.", "Up to 8 eV, the mean ε₂ of the transitions between bands has local peaks of 10 at 5.1 eV and 7.9 at 6.8 eV. It is already over 1 at 0.3 eV, the lowest energy that is looked at, so no onset is given. A clear window, in which it stays under 1 just above the plasmon, is looked for only where the plasmon lies under 5 eV.", "At 633 nm, by axis, ε is −0.38 + 7.3i across c and 0.21 + 5.4i along c. Depending on the polarisation, it reflects 38% across c and 31% along c, a contrast of 7 points.", "Between 0.5 and 5 eV, a small sphere of it in water absorbs with its most prominent peak at 2.00 eV, where its cross-section for each volume is 25 μm² per μm³ and ε is 0.36 + 5.0i for the polarisation that absorbs most. By 5 eV that cross-section has risen further, to 39. The sphere's plasmon needs ε₁ near −3.5 and a small ε₂.", "From 5.44 eV to 6.05 eV, ε₁ is negative for one polarisation and positive for another, and that is the widest of several such stretches. But to count as hyperbolic it has to be larger in size than ε₂ in both, and no such range is 0.05 eV wide. Within that stretch it comes nearest at 5.84 eV, where ε is −1.0 + 6.8i across c and 3.4 + 7.4i along c.", "The remaining notes are on the crystal's structure and ground state.", "Another structure of this formula, one from Alexandria in space group Cmcm, lies 79 meV per atom below the crystal."]}, "run_times": {"this_property": ["r²SCAN single point with independent-particle optics (4 atoms, 784 k-points, 66 bands, k·p interpolation between the k-points): 42 s on 4 vCPUs (Intel Xeon)."]}}